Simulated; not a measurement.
{"formula": "LaY3", "space_group": "Cmmm", "property": "orbital make-up of the electronic states", "method": {"name": "r²SCAN, with Löwdin's projections of the states", "program": "our DFT code", "known_error": "In our tests on 61 crystals, our DFT code and VASP agreed within 0.05 eV on a centre and 1 point on a share nine times in ten, but another choice of orbitals often changes a share by 10 to 60% of itself, and typically moves a centre by 0.1 eV, or by 0.3 for an early metal's d and 0.7 for a metal's p."}, "notes": ["Our DFT code projects the states on free atoms' orbitals, made orthogonal by Löwdin's method, and our own script averages over energy, so counts and shares are approximate."], "caution": "Some of these results are doubtful; see the notes after them.", "structure": {"cell": {"a": 7.349, "b": 10.149, "c": 3.693}, "sites": [["La", "2a", 0, 0, 0], ["Y", "2b", 0.5, 0, 0], ["Y", "4f", 0.25, 0.25, 0.5]], "relaxed_in": "r²SCAN", "starting_structure": "a calculated one from the Alexandria database"}, "values": {"filled_shells": null, "shares_at_the_fermi_level_percent": null}, "ground_state": {"method": "r²SCAN", "program": "our DFT code", "energy_above_hull_meV_per_atom": 59, "magnetic_order": "antiferromagnetic"}, "notes_on_the_results": {"notes": ["A run for this analysis departs from the ground state's: a moment differs by 0.41 μB. So one of the two isn't converged, or they are in different states. For that reason its figures, which follow, don't count as the crystal's values. Filled states per atom, of the shells that this analysis covers, with their centre, and in brackets their mean energies around the 10% and the 90% mark: La 5d, 2.6 electrons at −0.94 eV (−2.04 to −0.21); La 4f, 0.1 electrons at −0.40 eV (−1.22 to −0.05); Y 4d, 2.0 electrons at −0.83 eV (−1.89 to −0.14). Energies are from the Fermi level, and states are counted down to −12 eV, or −17 for La 5d and Y 4d. A shell may have gaps between its marks, and a little weight in a distant band can pull either one far out. The d shells of La and Y are wide enough to take in part of their neighbours' states, so their counts can be too high. The f shell of La is empty in the free atom, so what is counted in it is mixed in from other states, and depends much on the projection.", "A run for this analysis departs from the ground state's: a moment differs by 0.41 μB. So one of the two isn't converged, or they are in different states. For that reason its figures, which follow, don't count as the crystal's values. States at the Fermi level, per eV and per atom of each element: La 5d 0.927, La 4f 0.179 and Y 4d 1.239. So the states there are 17% La 5d, 3% La 4f, 70% Y 4d and 9% in other orbitals. The d shells of La and Y are wide enough to take in part of their neighbours' states, so their shares can be too high. The f shell of La is empty in the free atom, so its share depends much on the projection. All the states, of both spins, per eV and atom: 1.327 at the Fermi level. Below it they average 1.373 over 0.3 eV and 1.306 over 1.5 eV, and above it 1.425 and 1.618. Within 1.5 eV of the Fermi level, and averaged over about 0.1 eV, that density is highest (1.91) at +0.90 eV. It is lowest (0.93) at the lower end of that range.", "The remaining notes are on the crystal's structure and ground state.", "Another structure of this formula, one built by analogy with a form of LaTb₃, in space group P6_3/mmc, lies 34 meV per atom below the crystal.", "Only some starts reach its moments, and DFT often gives such a metal moments that the real one lacks, so this one's may not be real."]}, "run_times": {"this_property": ["Our DFT code, r²SCAN single point with density of states, 4 runs (8 atoms, 1,134-point k-mesh for the density of states, spin-polarised): from 2.2 min (200 k-points) to 5.4 min (720 k-points) on 16 vCPUs, summing to 13 min."]}}